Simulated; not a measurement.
{"formula": "CrOF", "space_group": "Cmcm", "property": "magnetic ordering temperature, exchange couplings and magnons", "method": {"name": "r²SCAN+U+rVV10 (U = 1 eV on Cr) fit to collinear orders' energies, with a classical Monte Carlo", "program": "The DFT code and UppASD 6.0.2", "known_error": "On oxides and fluorides with a U it was mostly too low, and came within a quarter of the measured ordering temperature for 7 of 9 in our first test but only 1 of 11 in a second, where it gave 0.1 to 2 times the measured one, and it was far too high for a ferromagnetic iodide."}, "notes": ["These values belong to the calculated collinear order, which may well not be the real one, and another order would have others.", "The couplings are from the energies of collinear orders, with the relaxed crystal held. 17 runs were made, in cells of up to 24 atoms. The k-meshes have 32 to 120 points.", "The Curie–Weiss temperature is much rougher than an ordering temperature, and can have the wrong sign where couplings compete.", "A coupling's neighbours are the number of such pairs that an atom of its first site has, on average.", "With the same couplings, quantum spins S would have mean-field and Curie–Weiss temperatures (S + 1)/S times as large as these classical ones.", "With a U the couplings and magnons may still be too strong. Classical spins order too low, which can hide that in the temperature.", "The remaining notes are on the crystal's structure and ground state.", "In our tests on oxides, the gap in r²SCAN with a U missed measured ones by 0.5 eV on average, and was about as often too wide as too narrow.", "r²SCAN+U+rVV10 can choose the wrong magnetic order, or give one to a crystal that really has none."], "caution": "Some of these results are doubtful; see the notes after them.", "structure": {"cell": {"a": 3.878, "b": 13.027, "c": 2.985}, "sites": [["Cr", "4c", 0, 0.1842, 0.25], ["O", "4c", 0, 0.7143, 0.25], ["F", "4c", 0, 0.9103, 0.25]], "relaxed_in": "r²SCAN+U+rVV10 (U = 1 eV on Cr)", "starting_structure": "a calculated one from the Alexandria database"}, "values": {"curie_temperature_K": 75, "mean_field_temperature_K": 138, "curie_weiss_temperature_K": 138, "model_keeps_the_order": true, "magnon_bandwidth_meV": 39, "mean_spins_with_what_they_induce_μB": {"Cr": 3.0}, "chief_couplings": [{"pair": "Cr–Cr", "distance_Å": 2.99, "neighbours": 6, "J_meV": 3.58}, {"pair": "Cr–Cr", "distance_Å": 3.88, "neighbours": 2, "J_meV": 7.03}, {"pair": "Cr–Cr", "distance_Å": 4.89, "neighbours": 4, "J_meV": 0.05}, {"pair": "Cr–Cr", "distance_Å": 5.17, "neighbours": 4, "J_meV": 0.09}, {"pair": "Cr–Cr", "distance_Å": 5.97, "neighbours": 2, "J_meV": -0.2}]}, "ground_state": {"method": "r²SCAN+U+rVV10", "program": "dft", "energy_above_hull_meV_per_atom": 72, "magnetic_order": "ferromagnetic", "kind_of_order_is_decided_in_this_method": false}, "notes_on_the_results": {"notes": ["They are fitted to E = −Σ J e·e over pairs of unit vectors, so a positive J favours parallel spins. There are 7 couplings, out to 6.0 Å, which take in those of longer bonds. Of the couplings, 1 is too small to tell from none, and taken as none. The fit misses the energies by 0.02 meV per spin, where those energies span 29 meV per spin.", "All of one atom's couplings add up to: Cr +35.7 meV.", "In the model this order is stable against every small turn, so no spiral, canting or other order lies lower.", "In one direction its order has next to no stiffness, since its layers or chains are hardly coupled or since couplings cancel, and a lone layer or chain of such spins never quite orders. So the Monte Carlo's figure is only an estimate: the temperature at which the order spreads across the finite sample that was simulated, or across one of its layers. Whether and where the real crystal orders would depend on its anisotropy and on quantum fluctuations, which are left out.", "The magnons are from linear spin-wave theory without anisotropy, and some spins twist almost freely, at least in one direction, so no stiffness is given for the long waves.", "The remaining notes are on the crystal's structure and ground state.", "Another structure of this formula, one from the Materials Project in space group Pmmn, lies 29 meV per atom below the crystal.", "The magnetic order is undecided, since the lowest states are too close to rank with confidence."]}, "run_times": {"this_property": ["r²SCAN+U+rVV10 single point, 11 runs (spin-polarised): from 9 s (6 atoms, 120 k-points) to 16 s (12 atoms, 75 k-points) on 4 vCPUs (AMD EPYC), summing to 2.4 min.", "r²SCAN+U+rVV10 single point, 6 runs (spin-polarised): from 5 s (12 atoms, 75 k-points) to 15 s (24 atoms, 40 k-points) on 16 vCPUs, summing to 59 s.", "UppASD, classical Heisenberg Monte Carlo temperature scan with the model's ground state and spin waves (2 spins and 18 couplings per cell, supercells of some thousands of spins): 47 s on 16 vCPUs (AMD EPYC).", "Together these used 38 vCPU-minutes."]}}